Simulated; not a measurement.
{"formula": "HfV2Ni4As4", "space_group": "Pm", "property": "Bader charges", "method": {"name": "r²SCAN, with Bader's analysis of the density", "program": "our DFT code", "known_error": "In our tests on over 100 crystals, our DFT code's and VASP's mean charges of an element differed by 0.01 e in the median, and by about 0.3 e at most, in perchlorates, where our DFT code's match a calculation with all the electrons."}, "notes": ["Sites are numbered by element in the order of the structure's list, and are given only where an element's atoms differ by 0.05 e or more.", "A Bader charge is not an oxidation state: in a salt it's usually smaller, and in an alloy it also counts how the atoms share the space.", "Our own script averages the atoms' charges, and gives any maximum of the density on a bond between two like atoms of a non-metal or metalloid to those atoms.", "Electrons between the atoms, as in an electride, count as an atom's unless the density has a maximum there.", "The values leave out spin–orbit coupling.", "The remaining notes are on the crystal's structure and ground state.", "r²SCAN can give a metal moments that are too large, or that the real one lacks, and can choose the wrong order."], "structure": {"cell": {"a": 6.105, "b": 3.742, "c": 7.026, "beta": 90.55}, "sites": [["Hf", "1a", 0, 0, 0], ["V", "1b", 0.064, 0.5, 0.3694], ["V", "1b", 0.5455, 0.5, 0.497], ["Ni", "1a", 0.3707, 0, 0.2488], ["Ni", "1a", 0.8879, 0, 0.6259], ["Ni", "1b", 0.156, 0.5, 0.7414], ["Ni", "1b", 0.6834, 0.5, 0.1232], ["As", "1a", 0.2762, 0, 0.576], ["As", "1a", 0.759, 0, 0.3174], ["As", "1b", 0.3087, 0.5, 0.0594], ["As", "1b", 0.7546, 0.5, 0.7964]], "relaxed_in": "r²SCAN", "starting_structure": "a calculated one from the Open Quantum Materials Database"}, "values": {"mean_charges_e": {"Hf": 1.72, "V": 1.13, "Ni": -0.18, "As": -0.81}, "charges_of_unlike_sites_e": {"As1": -0.76, "As2": -1.02, "As3": -0.81, "As4": -0.67}, "mean_basin_volumes_Å3": {"Hf": 13.0, "V": 10.7, "Ni": 12.4, "As": 19.1}}, "ground_state": {"method": "r²SCAN", "program": "our DFT code", "energy_above_hull_meV_per_atom": 0, "magnetic_order": "antiferromagnetic"}, "run_times": {"this_property": ["Our DFT code, r²SCAN single point with Bader charges (22 atoms, 288 k-points, spin-polarised): 3.0 min on 16 vCPUs (AMD EPYC)."]}}